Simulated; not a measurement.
{"formula": "BaHf(AsO4)2", "space_group": "P-3", "property": "refractive index and optical absorption", "method": {"name": "r²SCAN by independent particles, moved to HSE06's gap, without excitons, local fields, phonons or spin–orbit coupling", "program": "dft", "known_error": "In our tests on 54 crystals with direct gaps over 1.2 eV, it missed the refractive index measured below the gap by 3% on average, while Abbe numbers were about a quarter too high, and absorption near the edge was often only half the measured."}, "notes": ["The onsets share the error of HSE06's gap. In our tests on 19 crystals other than halides to which it gave over 6 eV, HSE06 missed the measured gap, mostly an edge of absorption, by 0.65 eV on average, and was usually too narrow.", "The remaining notes are on the crystal's structure and ground state.", "The gap in r²SCAN is typically 20 to 30% too narrow, by our tests."], "caution": "The crystal's structure or ground state is in some doubt; see the notes after the results.", "values": {"refractive_index_at_long_wavelengths": 1.74, "electronic_permittivity": 3.04, "refractive_index_at_589_nm": 1.77, "refractive_index_at_589_nm_by_polarisation": {"across c": 1.76, "along c": 1.78}, "birefringence_at_long_wavelengths": 0.027, "birefringence_at_589_nm": 0.028, "abbe_number": 52, "onset_of_direct_absorption_at_1_per_μm_eV": 6.65, "onset_above_band_gap_eV": 0.53, "onset_of_direct_absorption_at_10_per_μm_eV": 7.12, "direct_absorption_at_589_nm_per_μm": 0, "efficiency_of_an_ideal_solar_cell_0.5_μm_thick_by_direct_absorption_percent": 0.0}, "structure": {"cell": {"a": 5.273, "c": 7.719}, "sites": [["Ba", "1a", 0, 0, 0], ["Hf", "1b", 0, 0, 0.5], ["As", "2d", "1/3", "2/3", 0.2596], ["O", "2d", "1/3", "2/3", 0.0452], ["O", "6g", 0.0741, 0.3352, 0.3333]], "relaxed_in": "r²SCAN", "starting_structure": "a calculated one from the Alexandria database"}, "ground_state": {"method": "r²SCAN", "program": "dft", "energy_above_hull_meV_per_atom": 14, "magnetic_order": "none"}, "notes_on_the_results": {"notes": ["Every transition is moved up by 1.19 eV, which makes the least direct gap 6.16 eV, as in HSE06. The band gap in HSE06 is 6.12 eV, and without phonons nothing is absorbed between the two.", "The transition across r²SCAN's least direct gap, at Γ, is weak: its Kane energy 2|p|²/m is 0.46 eV, as a mean over polarisations (0.68 across c and 0.00 along c). That is summed over the 2 transitions within about 0.03 eV of the lowest. The first transition at that point whose mean Kane energy is 1 eV or more lies 0.96 eV higher.", "Direct absorption that is under 1 per μm, but can still matter in a thick piece, begins at the least direct gap of 6.16 eV.", "The polarisations' onsets lie close together: their spread, from where one reaches 1 per μm to where all do, is 0.03 eV.", "Up to 13 eV, the mean ε₂, smoothed by 0.1 eV, has peaks of 3.8 at 8.1 eV, 3.9 at 9.5 eV, 3.4 at 11.3 eV and 2.7 at 12.6 eV.", "The remaining notes are on the crystal's structure and ground state.", "The crystal lies 14 meV per atom above another structure of this formula, one from OQMD in space group C2/m."]}, "run_times": {"this_property": ["HSE06 single point with band energies (12 atoms, 24 k-points, bands at 1 k-point): 10 s on 16 vCPUs (AMD EPYC).", "r²SCAN single point with independent-particle optics (12 atoms, 81 k-points, 106 bands, k·p interpolation between the k-points): 42 s on 4 vCPUs (AMD EPYC).", "r²SCAN single point with independent-particle optics (12 atoms, 81 k-points, 1 k-point for the optics, 35 empty bands): 13 s on 4 vCPUs (AMD EPYC).", "Together these used 6.3 vCPU-minutes."]}}